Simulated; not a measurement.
{"material": "amorphous SiO₂/largely crystalline HfO₂ with an oxide layer of 50% Cs and 50% Gd", "family": "dipole layers between amorphous silica and largely crystalline hafnia", "design": {"dopant": "Gd", "codopant": "Cs", "share": 50}, "added_cations_1e14_per_cm2": {"Cs": 3.63, "Gd": 3.63}, "method": "Learned potentials made this structure. NEP89 quenched the two films, and PET-MAD relaxed them, and then, with every mass set to 25 u, melted the middle of the stack at 5000 K, held it at 3200 K for 4.5 ps, cooled it to 1400 K in 9 ps and then to 100 K, and relaxed it. r²SCAN in VASP at 420 eV (PAW, Γ point, dipole correction) then relaxed it for up to 12 steps, towards 0.12 eV/Å. Atoms tagged 0 stayed where the potentials put them, and those tagged 2 moved as one body. A threshold shift is the vacuum step of a blank, which is the same stack with a layer of HfO₂, less this stack's. The learned potential is poor for open 4f shells, so it melted Y in place of Gd, and only the DFT relaxation tells the two apart. There Gd is trivalent, with its 4f electrons held in the core, so their levels are left out of the gap. Our DFT code has no PAW file of Eu, Gd or Yb with 4f in the core, so VASP calculated these cells. The undoped ones are our DFT code's.", "check_against_measurements": "This method missed its check: for six elements, differences between mean shifts were 0.32 V off, where 0.25 was allowed and predicting no change gives 0.44. That supports a large change's direction, and not its size. The other quantities are unchecked. No measured shift was compared for Cs. Measured with Gd alone, in other stacks: about −0.35 V from a cap of unknown dose, though +0.11 V without the gate's silicon overlayer (Caraveo-Frescas et al., Applied Physics Letters, 2012).", "limits": "There is no silicon channel, gate metal or fixed charge, and the layer was put at the interface by hand. The potentials have no explicit long-range electrostatics. PET-MAD's energies favour large dipoles more than r²SCAN's do, so it probably exaggerates differences between layers. The slab's free faces can set its gap. The melt's height is fixed by an assumed volume for each oxide, which the added thickness mostly repeats.", "note": "This is one small glass. Its step scatters from glass to glass by 0.6 to 1.2 V, depending on the layer, so only the mean of many is a prediction. A state's shares are of its weight inside VASP's PAW spheres, and another division would give other shares.", "zero_of_the_shifts": "The blank only adds HfO₂ to HfO₂, which should shift nothing, yet its vacuum step lies 0.26 ± 0.05 V from that of the stack with no layer, for an unknown cause. So the zero of these shifts is unsure by about that much, and those from the blank were mostly more negative than the measured ones.", "threshold_shift_of_all_cells_V": {"mean": -1.103, "standard_error": 0.09, "cells": 126, "mean_from_the_stack_with_no_layer": -0.842}, "r2SCAN": {"vacuum_step_hafnia_less_silica_eV": 1.046, "slab_gap_eV": 3.074, "highest_filled_state_shares": {"Si": 0.0, "O": 0.92, "Hf": 0.08, "Gd": 0.0, "Cs": 0.0}, "lowest_empty_state_shares": {"Si": 0.27, "O": 0.5, "Hf": 0.03, "Gd": 0.15, "Cs": 0.05}, "threshold_shift_V": -2.207, "largest_force_left_eV_per_angstrom": 0.142, "dopants": {"Cs": {"effective_coordination_number": 5.99, "oxygen_bond_angstrom": 3.095, "share_of_its_oxygens_on_Si": 0.5, "share_of_its_oxygens_on_Hf": 0.54}, "Gd": {"effective_coordination_number": 4.93, "oxygen_bond_angstrom": 2.245, "share_of_its_oxygens_on_Si": 0.38, "share_of_its_oxygens_on_Hf": 0.69}}, "Si_O_Si_bridges": 44, "oxygens_on_one_Si": 8, "O_O_bonds": 0}, "structure_from_the_learned_potentials": {"cell_angstrom": [10.5, 10.5, 30.0], "elements": "Si Si O O Si O Si O Si Si O O O O O O Si O O Si O O Si O O O O O Si O O O O Si O O Si Si O O Si O Si Si O O Si Si O O O O O O Si O O O O O O O Si O O Si O Si Si O O Si O O O O O O Hf O Hf O O O Hf O O O O O O O Hf O O Hf O O O Hf O Hf Hf Hf Hf O Hf O Hf Hf O Hf O O O O O Hf O O Hf Hf O O Hf Hf O O O O O O O O O Hf Hf O O O Hf O Hf Hf Gd O O Gd Cs Gd Cs O Cs Gd O O O O Cs O", "tags": "0101000011100001110111100100111111100110000111000101011000111001111011102221111221112111112212221111212212212112212121122121211112111222112111121111111111111111", "positions_angstrom": [[4.026, 0.804, 6.104], [7.012, 1.441, 12.436], [7.85, 9.579, 5.258], [7.69, 6.686, 10.067], [6.425, 9.243, 6.015], [7.815, 1.216, 8.471], [9.622, 6.257, 5.933], [5.628, 2.714, 8.751], [4.747, 7.858, 10.716], [2.696, 2.575, 10.423], [1.413, 5.502, 11.59], [0.784, 2.546, 5.413], [5.471, 4.987, 5.464], [0.204, 5.222, 5.232], [9.85, 6.064, 7.551], [5.369, 7.639, 9.24], [6.642, 1.717, 9.493], [1.895, 10.136, 9.702], [6.724, 6.075, 7.525], [6.446, 6.42, 9.057], [10.383, 4.464, 9.738], [3.638, 3.866, 10.179], [0.426, 4.212, 11.27], [9.876, 7.841, 5.586], [8.093, 5.905, 5.423], [2.099, 10.026, 12.549], [2.8, 4.302, 5.352], [1.184, 4.244, 7.425], [7.451, 7.008, 11.666], [5.722, 0.425, 9.863], [1.577, 6.312, 9.066], [2.24, 2.106, 8.979], [7.147, 2.438, 13.666], [4.758, 4.044, 9.014], [5.73, 5.117, 9.699], [3.598, 0.368, 7.637], [8.024, 10.09, 8.381], [1.94, 6.672, 10.6], [5.922, 7.626, 11.801], [4.524, 2.376, 5.948], [1.084, 0.961, 5.716], [5.212, 10.276, 5.631], [9.383, 9.387, 5.827], [8.793, 9.642, 11.376], [9.866, 4.014, 12.395], [3.592, 1.458, 11.171], [1.238, 4.073, 5.813], [2.177, 0.593, 8.426], [4.113, 4.438, 7.604], [4.488, 1.968, 18.425], [6.049, 7.687, 5.617], [3.527, 6.813, 10.923], [2.629, 0.649, 5.235], [8.176, 9.553, 9.887], [4.73, 0.319, 11.117], [6.734, 9.429, 7.617], [9.28, 9.691, 7.432], [1.032, 0.646, 7.304], [7.084, 2.248, 10.983], [1.456, 2.941, 11.35], [1.224, 8.02, 11.076], [10.432, 10.447, 5.134], [4.257, 4.004, 6.047], [5.52, 0.645, 12.521], [7.452, 5.81, 12.69], [1.35, 9.641, 11.189], [10.307, 10.129, 11.301], [0.467, 5.274, 8.445], [2.16, 9.396, 17.087], [8.545, 8.177, 12.05], [0.642, 9.869, 16.79], [6.55, 6.152, 5.93], [5.482, 9.807, 24.054], [7.948, 8.387, 22.711], [2.933, 9.93, 24.167], [7.704, 4.108, 16.019], [7.681, 6.458, 17.76], [0.264, 1.126, 22.22], [3.547, 2.209, 16.684], [10.456, 9.958, 24.21], [9.784, 1.384, 23.857], [9.496, 5.868, 15.202], [0.253, 8.272, 22.207], [4.526, 0.112, 20.015], [9.551, 4.721, 23.724], [7.392, 6.463, 20.662], [10.042, 1.195, 18.621], [7.426, 9.43, 17.705], [5.399, 4.999, 22.055], [0.244, 4.764, 22.179], [3.044, 6.588, 24.095], [7.972, 4.536, 22.54], [2.727, 1.323, 19.711], [0.548, 3.047, 24.004], [8.417, 6.413, 24.185], [6.704, 9.992, 22.484], [4.904, 0.762, 15.834], [3.032, 0.082, 17.777], [2.034, 9.947, 20.415], [7.317, 7.802, 19.067], [5.512, 1.331, 22.248], [0.536, 7.644, 19.165], [4.187, 8.27, 23.605], [1.877, 3.043, 22.478], [5.774, 1.878, 20.179], [2.7, 8.297, 22.191], [1.589, 9.993, 22.561], [2.839, 4.703, 18.73], [4.239, 1.084, 23.858], [7.765, 4.39, 20.354], [3.929, 6.679, 20.362], [9.609, 8.062, 23.762], [0.357, 6.473, 24.066], [5.238, 8.533, 21.83], [2.778, 4.835, 22.25], [1.222, 6.47, 20.461], [5.765, 1.774, 24.866], [4.134, 4.747, 20.28], [4.706, 3.467, 15.818], [8.635, 2.993, 24.566], [6.913, 6.362, 22.667], [0.962, 4.054, 18.834], [8.023, 0.903, 23.136], [2.084, 1.493, 15.385], [4.307, 4.971, 23.759], [3.803, 8.623, 20.284], [9.283, 4.327, 19.142], [2.258, 8.222, 18.245], [1.417, 2.863, 20.427], [3.463, 3.048, 23.928], [7.17, 10.354, 20.49], [0.235, 6.18, 17.92], [2.917, 8.959, 15.702], [5.536, 6.8, 24.042], [2.717, 1.179, 22.336], [1.67, 6.497, 22.497], [9.117, 5.175, 17.013], [5.332, 8.314, 18.857], [5.995, 4.326, 24.546], [5.943, 4.126, 19.502], [0.178, 1.51, 16.771], [9.23, 8.64, 19.383], [8.437, 0.159, 18.962], [6.824, 2.84, 23.626], [3.251, 0.082, 14.316], [6.941, 1.432, 18.323], [8.058, 0.208, 12.356], [5.329, 10.303, 17.865], [1.368, 6.87, 14.283], [8.486, 4.442, 13.931], [4.641, 4.426, 13.004], [3.95, 2.735, 20.73], [4.642, 6.159, 16.883], [6.845, 2.213, 16.068], [7.448, 2.586, 21.039], [0.051, 3.618, 16.955], [8.909, 1.32, 15.968], [1.885, 2.324, 18.013], [8.678, 8.868, 15.182], [4.16, 9.324, 11.032]]}, "structure_after_r2SCAN": {"cell_angstrom": [10.5, 10.5, 30.0], "elements": "Si Si O O Si O Si O Si Si O O O O O O Si O O Si O O Si O O O O O Si O O O O Si O O Si Si O O Si O Si Si O O Si Si O O O O O O Si O O O O O O O Si O O Si O Si Si O O Si O O O O O O Hf O Hf O O O Hf O O O O O O O Hf O O Hf O O O Hf O Hf Hf Hf Hf O Hf O Hf Hf O Hf O O O O O Hf O O Hf Hf O O Hf Hf O O O O O O O O O Hf Hf O O O Hf O Hf Hf Gd O O Gd Cs Gd Cs O Cs Gd O O O O Cs O", "tags": "0101000011100001110111100100111111100110000111000101011000111001111011102221111221112111112212221111212212212112212121122121211112111222112111121111111111111111", "positions_angstrom": [[4.026, 0.804, 6.104], [7.0, 1.464, 12.434], [7.85, 9.579, 5.258], [7.692, 6.691, 10.051], [6.425, 9.243, 6.015], [7.815, 1.216, 8.471], [9.622, 6.257, 5.933], [5.628, 2.714, 8.751], [4.721, 7.846, 10.709], [2.696, 2.575, 10.422], [1.35, 5.5, 11.605], [0.784, 2.546, 5.413], [5.471, 4.987, 5.464], [0.204, 5.222, 5.232], [9.85, 6.064, 7.551], [5.344, 7.629, 9.226], [6.635, 1.71, 9.493], [1.895, 10.112, 9.661], [6.724, 6.075, 7.525], [6.44, 6.426, 9.057], [10.382, 4.44, 9.716], [3.624, 3.874, 10.163], [0.404, 4.188, 11.264], [9.876, 7.841, 5.586], [8.093, 5.905, 5.423], [2.071, 10.121, 12.456], [2.8, 4.302, 5.352], [1.184, 4.244, 7.425], [7.457, 7.018, 11.657], [5.717, 0.413, 9.839], [1.568, 6.305, 9.078], [2.228, 2.104, 8.977], [7.087, 2.482, 13.648], [4.756, 4.041, 9.018], [5.725, 5.12, 9.694], [3.598, 0.368, 7.637], [8.024, 10.09, 8.381], [1.899, 6.67, 10.633], [5.907, 7.589, 11.778], [4.524, 2.376, 5.948], [1.084, 0.961, 5.716], [5.212, 10.276, 5.631], [9.383, 9.387, 5.827], [8.772, 9.671, 11.371], [9.808, 3.903, 12.33], [3.62, 1.466, 11.13], [1.238, 4.073, 5.813], [2.177, 0.593, 8.426], [4.113, 4.438, 7.604], [4.437, 2.109, 18.296], [6.049, 7.687, 5.617], [3.495, 6.814, 10.925], [2.629, 0.649, 5.235], [8.137, 9.559, 9.885], [4.736, 0.308, 11.109], [6.734, 9.429, 7.617], [9.28, 9.691, 7.432], [1.032, 0.646, 7.304], [7.069, 2.253, 10.972], [1.467, 2.939, 11.352], [1.193, 8.037, 11.04], [10.432, 10.447, 5.134], [4.257, 4.004, 6.047], [5.539, 0.632, 12.496], [7.487, 5.816, 12.671], [1.317, 9.649, 11.145], [10.279, 10.15, 11.213], [0.467, 5.274, 8.445], [2.068, 9.493, 17.07], [8.514, 8.21, 12.039], [0.561, 10.022, 16.82], [6.55, 6.152, 5.93], [5.417, 9.897, 23.926], [7.883, 8.478, 22.584], [2.867, 10.02, 24.04], [7.545, 4.278, 16.062], [7.682, 6.671, 17.754], [0.207, 1.214, 22.1], [3.436, 2.355, 16.609], [10.39, 10.048, 24.083], [9.719, 1.474, 23.73], [9.486, 5.92, 15.208], [0.194, 8.34, 22.066], [4.474, 0.245, 19.902], [9.486, 4.811, 23.597], [7.335, 6.568, 20.558], [9.933, 1.4, 18.53], [7.422, 9.57, 17.612], [5.334, 5.099, 21.922], [0.183, 4.845, 22.071], [2.978, 6.678, 23.967], [7.907, 4.626, 22.413], [2.654, 1.416, 19.618], [0.482, 3.137, 23.876], [8.352, 6.503, 24.058], [6.638, 10.082, 22.357], [4.793, 0.952, 15.726], [2.964, 0.185, 17.716], [1.97, 10.047, 20.304], [7.291, 8.008, 19.079], [5.446, 1.422, 22.121], [0.479, 7.756, 19.144], [4.122, 8.36, 23.478], [1.812, 3.133, 22.351], [5.661, 2.024, 20.07], [2.635, 8.387, 22.064], [1.523, 10.084, 22.433], [2.77, 4.808, 18.596], [4.174, 1.174, 23.731], [7.674, 4.493, 20.266], [3.845, 6.791, 20.237], [9.544, 8.153, 23.635], [0.292, 6.563, 23.939], [5.172, 8.63, 21.714], [2.712, 4.925, 22.123], [1.137, 6.45, 20.331], [5.699, 1.864, 24.738], [4.033, 4.869, 20.183], [4.35, 3.72, 15.658], [8.569, 3.083, 24.439], [6.848, 6.452, 22.54], [0.9, 4.188, 18.793], [7.958, 0.993, 23.009], [1.925, 1.594, 15.365], [4.241, 5.061, 23.632], [3.766, 8.73, 20.185], [9.197, 4.463, 19.058], [2.19, 8.308, 18.212], [1.354, 2.97, 20.329], [3.398, 3.138, 23.801], [7.129, 10.268, 20.363], [0.134, 6.359, 17.843], [2.79, 9.014, 15.676], [5.47, 6.89, 23.914], [2.652, 1.269, 22.209], [1.605, 6.588, 22.369], [9.011, 5.318, 17.035], [5.306, 8.432, 18.802], [5.93, 4.416, 24.418], [5.854, 4.258, 19.407], [0.138, 1.669, 16.709], [9.215, 8.79, 19.314], [8.403, 0.275, 18.905], [6.759, 2.931, 23.499], [3.121, 0.149, 14.306], [6.877, 1.524, 18.286], [8.078, 0.256, 12.355], [5.281, 10.406, 17.749], [1.712, 6.041, 15.236], [8.531, 4.454, 13.953], [4.714, 4.581, 12.935], [3.86, 2.859, 20.613], [4.975, 6.178, 16.848], [6.84, 2.291, 16.054], [7.375, 2.666, 20.88], [0.011, 3.786, 16.893], [8.901, 1.542, 15.812], [1.803, 2.432, 17.952], [8.88, 8.881, 15.157], [4.161, 9.318, 11.024]]}, "run_times": ["melt and quench of 2 cells with the learned potential PET-MAD, 64 runs (160 atoms): 2,176 to 5,678 s each on 4 vCPUs (AMD EPYC, Intel Xeon).", "r²SCAN relaxation in VASP, 126 runs (160 atoms): 1,190 to 7,216 s each on 16 vCPUs (AMD EPYC, Intel Xeon).", "HSE06 single point in VASP, 4 runs (160 atoms): 1,273 to 1,780 s each on 16 vCPUs (AMD EPYC, Intel Xeon)."]}